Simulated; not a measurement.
{"formula": "HgIn4P4S", "space_group": "R3m", "property": "point defect", "of": {"defect": "Sn on In's site", "site": ["In", "3a", 0, 0, 0.3976]}, "method": {"name": "HSE06 supercell at one k-point, with the atoms held where r²SCAN+rVV10 left them after a search in PBEsol, and corrected for its size", "program": "VASP 6.6.1, with our DFT code for the band gap and the permittivities, and pydefect 0.10.1 for the correction"}, "notes": ["Charges from +1 to −1 were calculated, in a supercell of 70 atoms whose images lie 11.0 Å apart. There, at one mean-value k-point, away from Γ, VASP relaxed twelve defect structures with PBEsol, and then, with r²SCAN+rVV10, the best at each charge that the defect held. A relaxation stops, often at its first step in the second functional, once it is predicted to gain under 4 meV more in the first or 8 meV in the second, and that gain is counted. One that runs out of steps may have up to 50 meV left. The size correction (after Kumagai and Oba) uses a static permittivity of 13.1 to 15.1 by axis. Of three sites it is on the one that is lowest at a charge of +1, by 0.13 and 0.31 eV in PBEsol. Its other charges were started only there, and on another site its levels may differ. Of the four sites that In has, only three were calculated.", "Only the nearest neighbours are listed, so longer bonds may be left out.", "A shallow level's depth isn't the hybrid's own, since the model takes its mass and permittivity from the study in r²SCAN.", "The remaining notes are on the crystal's structure and ground state.", "Without spin–orbit coupling, a narrow gap in r²SCAN+rVV10 of a compound of Sb, Te, Hg or Tl can be too wide as well as too narrow."], "caution": "Some of these results are doubtful; see the notes after them.", "structure": {"cell": {"a": 4.158, "c": 51.099}, "sites": [["Hg", "3a", 0, 0, 0], ["In", "3a", 0, 0, 0.1974], ["In", "3a", 0, 0, 0.3976], ["In", "3a", 0, 0, 0.5969], ["In", "3a", 0, 0, 0.7975], ["P", "3a", 0, 0, 0.0481], ["P", "3a", 0, 0, 0.2474], ["P", "3a", 0, 0, 0.4477], ["P", "3a", 0, 0, 0.8475], ["S", "3a", 0, 0, 0.6455]], "relaxed_in": "r²SCAN+rVV10", "starting_structure": "a calculated one, made by putting other elements into a structure from the Materials Project or the Crystallography Open Database and relaxing it with the learned potential PET-OMat"}, "values": {"host_band_gap_eV": 1.17, "stable_charges": [1, 0], "transition_levels": [{"charges": "+1/0", "above_valence_band_eV": 1.17, "below_conduction_band_eV": 0.0, "kind": "shallow donor"}]}, "ground_state": {"method": "r²SCAN+rVV10", "program": "our DFT code", "energy_above_hull_meV_per_atom": 26, "magnetic_order": "none"}, "notes_on_the_results": {"notes": ["VASP then ran HSE06 on two of the defect's structures and on the perfect cell, with the atoms held. Those are the states that were stable in r²SCAN or might become so, and the hybrid hasn't tested any other charge. The valence-band top is the perfect cell's highest level, moved by r²SCAN's step from its k-point to the true top, and the gap of 1.2 eV is HSE06's by our DFT code. These values leave out spin–orbit coupling, which narrows the ground state's gap by 0.04 eV.", "As the Fermi level rises through the gap, the defect's charge goes from +1 to 0. (+1/0) is shallow: no deeper state of its electron was found, and a hydrogen-like model with a calculated band mass of 0.098 free-electron masses binds it by under 0.01 eV. No negative state was found to be stable in the gap.", "Counting from the valence-band top, the study from r²SCAN+rVV10's energies, in the same gap, has (+1/0) shallow, under 0.01 eV from the conduction-band bottom by a hydrogen-like model.", "At a charge of +1, it has 4 P at 2.52 Å, where In had 4 P at 2.54 Å.", "At a charge of −1 the extra electrons spread widely from each of the search's usual starting structures that settled in PBEsol, whose conduction band lies too low. So four distorted starting structures were relaxed again at a k-point where that band lies 0.28 eV higher. The lowest structure that kept those electrons localised wasn't the best at that charge back at the usual k-point. A DX centre isn't ruled out."], "on_the_method": {"known_error": "Twenty donors' levels were 0.13 eV from measured ones on average, but the eight deeper than 0.1 eV were 0.3 off and the worst 1.2."}}, "run_times": {"this_property": ["Our DFT code, r²SCAN single point, 2 runs (10 atoms): 12 s (49 k-points) and 19 s (196 k-points) on 4 vCPUs (AMD EPYC).", "Our DFT code, r²SCAN single point with band energies, 2 runs (10 atoms, 121 k-points): 11 s (bands at 3 k-points) and 28 s (bands at 72 k-points) on 4 vCPUs (AMD EPYC).", "Our DFT code, HSE06 single point with band energies (10 atoms, 100 k-points, bands at 1 k-point): 29 min on 16 vCPUs (AMD EPYC).", "Our DFT code, r²SCAN single point with band energies (10 atoms, 100 k-points, bands at 4 k-points): 9 s on 4 vCPUs (AMD EPYC).", "Our DFT code, r²SCAN DFPT Γ-point phonons, permittivity and Born charges with their ground state (10 atoms, 121 k-points, 800-point k-mesh for the density and further k-points of its own for the field's response): 1.8 min on 16 vCPUs (AMD EPYC).", "pydefect, finite-size charge corrections, 15 runs: 2 to 4 s each on 4 vCPUs, summing to 46 s.", "Its runs, timed or not, include those on the perfect crystal, and the semilocal search for the defect's structures."]}}